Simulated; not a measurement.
{"formula": "Cs2SnICl3", "space_group": "I4mm", "property": "relaxed structure and formation energy", "method": {"name": "r²SCAN+rVV10", "program": "dft"}, "notes": ["A learned potential took the relaxation's first steps, and DFT finished it. No distortion of lower symmetry was looked for, except any that an order of spins or orbitals brings, so the crystal may be unstable against one.", "The values with spin–orbit coupling rest on a further run, with no atom moved. All the others leave it out.", "The hull is built from a list of measured and predicted phases of these elements, in the same method. Most of those were relaxed by a learned potential and then loosely by DFT, which in a few left the potential's cell as it was.", "A label such as Cs1 counts that element's sites, in the structure's order.", "The formation energy is relative to bcc Cs, grey Sn, solid I₂ and Cl₂ molecules.", "Our list of phases has no other structure of this formula, so none was compared.", "The gap of a halide in r²SCAN+rVV10 is typically 25 to 35% too narrow, by our tests.", "With spin–orbit coupling a gap in r²SCAN+rVV10 is usually too narrow, so it needn't be nearer the real one than the gap without."], "structure": {"cell": {"a": 5.536, "c": 18.165}, "sites": [["Cs", "2a", 0, 0, 0], ["Cs", "2a", 0, 0, 0.2682], ["Sn", "2a", 0, 0, 0.6188], ["I", "2a", 0, 0, 0.7988], ["Cl", "2a", 0, 0, 0.4703], ["Cl", "4b", 0, 0.5, 0.1243]], "relaxed_in": "r²SCAN+rVV10", "before_relaxation": {"source": "a calculated one from the Open Quantum Materials Database", "space_group": "I4mm", "cell": {"a": 5.619, "c": 18.54}, "sites": [["Cs", "2a", 0, 0, 0], ["Cs", "2a", 0, 0, 0.2718], ["Sn", "2a", 0, 0, 0.6206], ["I", "2a", 0, 0, 0.7993], ["Cl", "2a", 0, 0, 0.4739], ["Cl", "4b", 0, 0.5, 0.1258]]}}, "values": {"formation_energy_eV_per_atom": -1.727, "energy_above_hull_meV_per_atom": 22, "cohesive_energy_eV_per_atom": 3.21, "band_gap_eV": 1.64, "gap_is_direct": true, "least_direct_gap_eV": 1.64, "density_g_per_cm3": 3.69, "volume_Å3_per_atom": 39.76, "magnetic_order": "none", "formation_energy_with_spin_orbit_eV_per_atom": -1.719, "band_gap_with_spin_orbit_eV": 1.47, "least_direct_gap_with_spin_orbit_eV": 1.47, "dimensions_of_bonding": 3, "is_polar": true, "nearest_neighbours_Å": {"Sn–Cl": 2.7, "Sn–I": 3.27, "Cs–Cl": 3.57}, "neighbours": {"Cs1": "8 Cl (4 at 3.57 and 4 at 3.95 Å) and 1 I at 3.65 Å", "Cs2": "5 Cl (1 at 3.67 and 4 at 3.81 Å) and 4 I at 3.95 Å", "Sn": "5 Cl (1 at 2.70 and 4 at 2.77 Å) and 1 I at 3.27 Å [SnCl₅I octahedron]", "I": "1 Sn at 3.27 Å and 5 Cs (1 at 3.65 and 4 at 3.95 Å)", "Cl1": "1 Sn at 2.70 Å and 5 Cs (1 at 3.67 and 4 at 3.95 Å)", "Cl2": "2 Sn at 2.77 Å (176° apart) and 4 Cs (2 at 3.57 and 2 at 3.81 Å)"}, "lowest_mixture_of_other_formulas": [{"formula": "Cs2SnI2Cl2", "space_group": "I4/mmm", "share_of_atoms": 0.5, "formation_energy_eV_per_atom": -1.599, "structure_is_from": "OQMD"}, {"formula": "CsSnCl3", "space_group": "P2_1/c", "share_of_atoms": 0.357, "formation_energy_eV_per_atom": -1.724, "structure_is_from": "the Materials Project"}, {"formula": "CsCl", "space_group": "Pm-3m", "share_of_atoms": 0.143, "formation_energy_eV_per_atom": -2.341, "structure_is_from": "the Materials Project"}], "energy_above_that_mixture_meV_per_atom": 22}, "notes_on_the_results": {"notes": ["Through its 1 I and 5 Cl, Sn shares corners with 4 Sn (Sn–Cl–Sn 176°). That count leaves out Cs.", "No moments survive from a start with parallel spins.", "The band gap is direct, at the zone-boundary point k = (0.5, 0.5, 0). Here k is in the reciprocal axes of the conventional cell."], "on_the_method": {"known_error": "On compounds with a large volume per atom in our tests, it missed measured formation enthalpies by 0.06 eV per atom and volumes by 1.7% on average. Its competing phases and elements may have used any of our builds. Put on one zero, their energies agreed within 0.13 meV per atom in nine of ten, but about one magnetic run in fifty ended in another state."}}, "run_times": {"relaxation_and_ground_state": ["The learned potential PET-MAD, first guess at the structure, which DFT may not use (7 atoms): 11 s on 4 vCPUs (Intel Xeon).", "r²SCAN+rVV10 single point, 2 runs (7 atoms, 32 k-points): 9 s and 12 s (spin-polarised) on 4 vCPUs (Intel Xeon).", "r²SCAN+rVV10 relaxation (7 atoms, 32 k-points, 8 steps): 16 s on 4 vCPUs (Intel Xeon).", "r²SCAN+rVV10 relaxation (7 atoms, 147 k-points, 4 steps): 6 s on 16 vCPUs (AMD EPYC).", "r²SCAN+rVV10 single point with band energies, 2 runs (7 atoms, 32 k-points): 12 s (bands at 16 k-points) and 13 s (bands at 51 k-points) on 4 vCPUs (Intel Xeon).", "r²SCAN+rVV10+SOC single point with band energies, 2 runs (7 atoms, 32 k-points): 11 s (with a search for the band edges over many further k-points) and 12 s (bands at 8 k-points) on 16 vCPUs (AMD EPYC).", "Together these used 13 vCPU-minutes."]}}